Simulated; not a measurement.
{"formula": "CsAgPb2Cl6", "space_group": "P1", "property": "electric field gradients and quadrupole couplings", "method": {"name": "r²SCAN+rVV10", "program": "dft", "known_error": "In our tests on 74 crystals, 83 quadrupole couplings of various elements lay typically 10% from the measured ones, and within 25% four times in five, though small ones can be far off."}, "notes": ["The gradients are for atoms at rest. Vzz is the tensor's principal value of largest size. A coupling is the size of eQVzz/h, for the isotope's tabulated quadrupole moment Q (Stone, IAEA, INDC(NDS)-0833, 2021). A site's number counts its element's sites in the structure's order.", "Spin–orbit coupling is left out, which can move the gradients at and beside Pb. In our tests it moved some heavy elements' by next to nothing, and Bi's in Bi₂Se₃ by over half.", "We haven't compared a gradient at Pb1 and Pb2 with measurement, so the known error doesn't cover it.", "The remaining notes are on the crystal's structure and ground state.", "r²SCAN+rVV10 puts Cu's and Ag's filled d levels too high, so such a compound's gap is typically 1 to 2 eV too narrow, and can close.", "With spin–orbit coupling a gap in r²SCAN+rVV10 is usually too narrow, so it needn't be nearer the real one than the gap without."], "caution": "Some of these results are doubtful; see the notes after them.", "values": {"sites": {"Cs": {"Vzz_1e21_V_per_m2": -4.76, "asymmetry": 0.87, "isotope": "133Cs", "quadrupole_coupling_size_MHz": 0.395, "highest_NQR_line_MHz": 0.078}, "Ag": {"Vzz_1e21_V_per_m2": -4.32, "asymmetry": 0.74}, "Pb1": {"Vzz_1e21_V_per_m2": 6.39, "asymmetry": 0.61}, "Pb2": {"Vzz_1e21_V_per_m2": -6.27, "asymmetry": 0.47}, "Cl1": {"Vzz_1e21_V_per_m2": 9.74, "asymmetry": 0.26, "Vzz_axis": "towards a neighbouring Pb", "isotope": "35Cl", "quadrupole_coupling_size_MHz": 19.2, "highest_NQR_line_MHz": 9.73}, "Cl2": {"Vzz_1e21_V_per_m2": -5.47, "asymmetry": 0.63, "Vzz_axis": "at 87° to its shortest bond (to Ag)", "isotope": "35Cl", "quadrupole_coupling_size_MHz": 10.8, "highest_NQR_line_MHz": 5.75}, "Cl3": {"Vzz_1e21_V_per_m2": -6.15, "asymmetry": 0.57, "Vzz_axis": "at 82° to its shortest bond (to Ag)", "isotope": "35Cl", "quadrupole_coupling_size_MHz": 12.2, "highest_NQR_line_MHz": 6.4}, "Cl4": {"Vzz_1e21_V_per_m2": 6.92, "asymmetry": 0.59, "Vzz_axis": "towards a neighbouring Pb", "isotope": "35Cl", "quadrupole_coupling_size_MHz": 13.7, "highest_NQR_line_MHz": 7.22}, "Cl5": {"Vzz_1e21_V_per_m2": 8.31, "asymmetry": 0.2, "Vzz_axis": "at 17° to its shortest bond (to Pb)", "isotope": "35Cl", "quadrupole_coupling_size_MHz": 16.4, "highest_NQR_line_MHz": 8.26}, "Cl6": {"Vzz_1e21_V_per_m2": -6.78, "asymmetry": 0.67, "Vzz_axis": "at 84° to its shortest bond (to Ag)", "isotope": "35Cl", "quadrupole_coupling_size_MHz": 13.4, "highest_NQR_line_MHz": 7.18}}}, "structure": {"cell": {"a": 7.443, "b": 7.199, "c": 7.643, "alpha": 64.84, "beta": 64.96, "gamma": 60.14}, "sites": [["Cs", "1a", 0, 0, 0], ["Ag", "1a", 0.466, 0.5513, 0.4246], ["Pb", "1a", 0.2025, 0.2475, 0.3062], ["Pb", "1a", 0.7143, 0.7484, 0.7741], ["Cl", "1a", 0.0409, 0.4734, 0.9706], ["Cl", "1a", 0.0722, 0.8716, 0.4807], ["Cl", "1a", 0.4064, 0.1564, 0.5971], ["Cl", "1a", 0.4658, 0.5042, 0.0914], ["Cl", "1a", 0.5427, 0.9395, 0.1055], ["Cl", "1a", 0.7671, 0.4641, 0.5648]], "relaxed_in": "r²SCAN+rVV10", "starting_structure": "a calculated one from the Alexandria database"}, "ground_state": {"method": "r²SCAN+rVV10", "program": "dft", "energy_above_hull_meV_per_atom": 77, "magnetic_order": "none"}, "notes_on_the_results": {"notes": ["By Löwdin's projections, Cl1's p orbital along the axis of Vzz holds 1.69 electrons, and the two across it 1.89 each on average; Cl4's p orbital along the axis of Vzz holds 1.72 electrons, and the two across it 1.88 each on average; Cl5's p orbital along the axis of Vzz holds 1.71 electrons, and the two across it 1.88 each on average. These counts move charge from anions to cations, so they compare only between sites with like neighbours, and to about 0.03 electron. In our tests such counts followed large changes of a gradient, but not always those of about 10%.", "Where the asymmetry is near 1, Vzz's sign and axis say little."]}, "run_times": {"this_property": ["r²SCAN+rVV10 single point with electric field gradients (10 atoms, 150 k-points): 10 s on 16 vCPUs (AMD EPYC).", "r²SCAN+rVV10 single point (10 atoms, 150 k-points): 36 s on 16 vCPUs (Intel Xeon).", "Together these used 12 vCPU-minutes."]}}